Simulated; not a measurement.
{"formula": "La4Zn3In", "space_group": "R-3m", "property": "electric field gradients and quadrupole couplings", "method": {"name": "r²SCAN", "program": "dft", "known_error": "In our tests on 74 crystals, 83 quadrupole couplings of various elements lay typically 10% from the measured ones, and within 25% four times in five, though small ones can be far off."}, "notes": ["The gradients are for atoms at rest. Vzz is the tensor's principal value of largest size. A coupling is the size of eQVzz/h, for the isotope's tabulated quadrupole moment Q (Stone, IAEA, INDC(NDS)-0833, 2021). A site's number counts its element's sites in the structure's order.", "Spin–orbit coupling is left out, which can move the gradients at and beside In. In our tests it moved some heavy elements' by next to nothing, and Bi's in Bi₂Se₃ by over half."], "caution": "Some of these results are doubtful; see the notes after them.", "structure": {"cell": {"a": 5.375, "c": 26.54}, "sites": [["La", "6c", 0, 0, 0.1199], ["La", "6c", 0, 0, 0.369], ["Zn", "3a", 0, 0, 0], ["Zn", "6c", 0, 0, 0.2478], ["In", "3b", 0, 0, 0.5]], "relaxed_in": "r²SCAN", "starting_structure": "a calculated one from the Alexandria database"}, "values": {"sites": {"La1": {"Vzz_1e21_V_per_m2": -0.69, "asymmetry": 0.0, "isotope": "139La", "quadrupole_coupling_size_MHz": 3.44, "highest_NQR_line_MHz": 0.737}, "La2": {"Vzz_1e21_V_per_m2": -1.96, "asymmetry": 0.0, "isotope": "139La", "quadrupole_coupling_size_MHz": 9.74, "highest_NQR_line_MHz": 2.09}, "Zn1": {"Vzz_1e21_V_per_m2": 0.64, "asymmetry": 0.0, "isotope": "67Zn", "quadrupole_coupling_size_MHz": 1.88, "highest_NQR_line_MHz": 0.565}, "Zn2": {"Vzz_1e21_V_per_m2": -0.4, "asymmetry": 0.0, "isotope": "67Zn", "quadrupole_coupling_size_MHz": 1.18, "highest_NQR_line_MHz": 0.353}, "In": {"Vzz_1e21_V_per_m2": 0.1, "asymmetry": 0.0, "Vzz_axis": "along c (towards a neighbouring La)", "isotope": "115In", "quadrupole_coupling_size_MHz": 1.91, "highest_NQR_line_MHz": 0.318}}}, "ground_state": {"method": "r²SCAN", "program": "dft", "energy_above_hull_meV_per_atom": 21, "magnetic_order": "none"}, "notes_on_the_results": {"notes": ["At In, a coarser mesh of k-points changes the gradient by 8%.", "By Löwdin's projections, In's p orbital along the axis of Vzz holds 0.84 electrons, and the two across it 0.83 each on average. These counts move charge from anions to cations, so they compare only between sites with like neighbours, and to about 0.03 electron. In our tests an imbalance of under 0.2 electron followed the gradient poorly.", "At La1, La2, Zn1 and Zn2, a coarser mesh of k-points may change the gradient by up to a quarter, or by 0.04 × 10²¹ V/m² where it is small."]}, "run_times": {"this_property": ["r²SCAN single point with electric field gradients (8 atoms, 2,048 k-points): 20 s on 16 vCPUs (AMD EPYC).", "r²SCAN single point with electric field gradients (8 atoms, 864 k-points): 26 s on 4 vCPUs (AMD EPYC).", "r²SCAN single point (8 atoms, 500 k-points): 25 s on 4 vCPUs (AMD EPYC).", "Together these used 8.7 vCPU-minutes."]}}